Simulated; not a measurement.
{"fragment": "H2", "formula": "H2", "covered_by": "Cl*, 7 in the cell, or 7.5 a nm²", "face": "NiAl(110)", "about": "Part of a network of reactions for the thermal atomic layer deposition of NiAl on itself. The slab was cut from the crystal at rev-vdW-DF2's lattice (a = 2.881 Å), and is 6.2 Å thick, with its lowest 50% of atoms held and Al and Ni outermost. In rev-vdW-DF2 it had the lowest surface energy of 8 endings of 5 low-index faces that aren't polar, each in its smallest cell, at chemical potentials midway between those of the film's equilibria with its two neighbouring solids. In rev-vdW-DF2's tests of this slab with Cl, CO and an adatom, a finer k-mesh than the energies' moved an energy of adsorption by up to 0.02 eV (1.2%), a wider cell (where the site was the same) by 0.01 eV (1.1%), and more held layers by 0.04 eV (2.9%), where the percentages are of those energies' mean size.", "method": "Plane-wave PAW DFT in our DFT code. rev-vdW-DF2 made the structures and vibrations, from starts that learned potentials proposed, and r²SCAN+rVV10, optB88-vdW and RPBE are single points on those structures. optB88-vdW is close kin to rev-vdW-DF2, so their agreement shows little. RPBE has no dispersion, so it binds large fragments too weakly, to the slab and to each other. A star marks what is adsorbed. Energies are electronic, with no zero-point energy unless they say so. PET-MAD ran with D3 dispersion. The slab is Al32Ni32, with its lowest 32 atoms held, in a cell of 0.94 nm² by 22.5 Å, with a dipole correction. Its k-mesh is 2×2 shifted for structures and 3×3 for energies, which are extrapolated from a Gaussian smearing of 0.2 eV. Each energy had a search for lower electronic states. rev-vdW-DF2's also tested for a magnet, and the other methods have spin only where it found one. In a bond or a structure the slab's atoms are marked (s) and the layer's (l), and z is from the slab's highest atom under the layer alone. Atoms count as bonded within 1.22 times the sum of their covalent radii plus 0.1 Å, and hollows of different stacking aren't told apart. Wavenumbers are with the slab held still, so by the reduced mass the stretch of a bond to one of its atoms is too low, by up to about half where that atom is much the lighter. The layer is held still too, so the stretch of a heavy atom's bond to one of its light atoms can be several times too low. The layer's copies are spectators, and whatever the equation names is added to them. Every structure has that same count, which stay whole on the slab but are arranged anew, and its energy is taken against the layer alone, as its own search arranged it, which needn't be the lowest way. What is added can squeeze the spectators into the rest of a small cell, which can cost more than on a wide face at this coverage. Only a metal atom that is added, bare or in a complex, may bond to spectators, and not if one of its ligands is their like. Any other bond to one counts as another species, and so as another step. Whether such a layer would form, or last at a process's temperature, isn't tested here.", "the_layer_alone_in_rev-vdW-DF2": {"copies_by_their_bonds": {"Cl to 2 Al and 1 Ni": 7}}, "known_errors": ["Against 9 binding energies of H, O and small molecules on Ru, Rh and Ir, derived from measurements, the mean absolute error was 0.33 eV (29% of the mean size) in rev-vdW-DF2, 0.49 (43%) in r²SCAN+rVV10, 0.33 (29%) in optB88-vdW and 0.29 (25%) in RPBE. In rev-vdW-DF2, all of them were too strong. RPBE's error is mostly that of NH₃ and two alkanes, which it binds too weakly or not at all. In rev-vdW-DF2, 7 differences between them of over 0.2 eV (0.61 on average) were 25% off, and 100% had the right sign. So rev-vdW-DF2 missed our pass mark (0.2 eV and 25%, with differences under 50% off and 85% right in sign). Trends between faces are barely tested. No measured case had a halogen, a precursor or a large ligand, or was on Mo or a compound.", "That check is of clean faces. Among spectators only two values were checked, water's binding among O on Ru and CO's barrier to burning among O on Rh (with 0.44 of a layer, against the measured 0.5), and the mean absolute error was 0.18 eV (20% of the mean size) in rev-vdW-DF2, 0.33 (37%) in r²SCAN+rVV10, 0.18 (21%) in optB88-vdW and 0.27 (30%) in RPBE. These are too few for a pass.", "A lower arrangement may exist. A fragment that is no step's reactant has seldom had such a start.", "Of 161 random states and tops on covered faces, a search twice as long from another seed found one lower by over 0.1 eV for 29 (18%), by 1.12 eV at most, and only a higher one for 25. It found one for 1 of the 2 that had none.", "In 14 random cases with no spin in the narrower cells, VASP's r²SCAN+rVV10 gave the saddles' heights over their two ends within 0.008 eV of this program's on average (1.0% of their mean size), and 0.04 eV at worst."], "search": "The learned potential PET-MAD relaxed 56 starts, and then 32 changes to the lowest. The starts brought the free molecule down onto the layer or into a hole in it, or took its poses from the clean face, so a lower form may lie behind a barrier. Some were set aside, as it left the surface (2 starts). Another learned potential relaxed the lowest again. DFT relaxed 4 of the proposed structures.", "reaction": "H2(g) → H2*", "its_energy_eV": {"covered": {"rev-vdW-DF2": -0.2, "r²SCAN+rVV10": -0.41, "optB88-vdW": -0.11, "RPBE": 0.05, "range": "0.46 eV, 239% of their mean size (0.30 eV without RPBE)", "signs": "differ, but only by RPBE's"}, "clean": {"rev-vdW-DF2": -0.04, "r²SCAN+rVV10": -0.04, "optB88-vdW": -0.05, "RPBE": 0.01}}, "rise_from_the_clean_face_eV": {"rev-vdW-DF2": -0.16, "r²SCAN+rVV10": -0.37, "optB88-vdW": -0.06, "RPBE": 0.05, "range": "0.42 eV, 262% of their mean size (0.31 eV without RPBE)", "signs": "differ, but only by RPBE's"}, "entrance": "PET-MAD pressed the molecule through the layer onto the slab and lifted it off in several ways, and DFT relaxed only the highest point of the lowest one or two, with the height of its centre held and springs that keep its bonds from stretching far, which can raise it. A point whose layer then moved by over 0.8 Å is passed over, so the easiest way in may be lower. It lay 3.7 Å from the slab, and at -0.07 eV against the free molecule in rev-vdW-DF2. So no clear barrier over the gas was seen, but the potential may hide one further in.", "in_rev-vdW-DF2": {"bonded": "H to 1 Ni (×2)", "bonded_on_the_clean_face": "no bond to the slab", "bonds_to_the_slab_Å": {"H1–Ni(s)": [1.61], "H2–Ni(s)": [1.6]}, "own_bonds_Å": {"H1–H2": 0.88}, "bader_charge_e": -0.05, "bader_charges_e": {"H1": -0.03, "H2": -0.02}, "work_function_eV": {"the_layer_alone": 5.04, "with_it": 4.94}, "wavenumbers_cm-1": "277 471 488 900 1560 2603", "to_the_nearest_spectators_Å": ["H2–Cl(l) 2.71", "H2–Cl(l) 3.00", "H2–Cl(l) 3.00"], "structure_Å": "H1 0.00 0.00 1.39; H2 0.73 -0.49 1.37; Ni(s) 0.35 -0.23 -0.17; Cl(l) 2.92 -2.03 1.80; Cl(l) 2.94 1.49 1.78; Cl(l) -0.40 -3.23 1.78"}, "notes": ["H2* is bound differently on the clean face (no bond to the slab), so the two faces' values are of unlike states."], "run_times": ["a search for a fragment's layers with the learned potential PET-MAD (80 atoms): 1,263 s on 16 vCPUs (AMD EPYC).", "anneals by molecular dynamics, and relaxations with a learned potential, and not DFT (71 atoms): 109 s on one shared H100.", "relaxations with a learned potential, and not DFT, 2 runs (71 to 73 atoms): 2 to 3 s each on one shared H100.", "rev-vdW-DF2 relaxation of a slab in our DFT code, 9 runs (71 to 73 atoms): 41 to 167 s each on 16 vCPUs (AMD EPYC, Intel Xeon).", "rev-vdW-DF2 single point on a slab in our DFT code, with a search for lower electronic states, 5 runs (71 to 73 atoms): 35 to 416 s each on 16 vCPUs (AMD EPYC, Intel Xeon).", "a search for a fragment's poses with the learned potential PET-MAD (66 atoms): 73 s on 16 vCPUs (AMD EPYC).", "a search for a fragment's poses among spectators with the learned potential PET-MAD (73 atoms): 242 s on 16 vCPUs (AMD EPYC).", "r²SCAN+rVV10 single point on a slab in our DFT code, with a search for lower electronic states, 3 runs (71 to 73 atoms): 76 to 186 s each on 16 vCPUs (AMD EPYC, Intel Xeon).", "optB88-vdW single point on a slab in our DFT code, with a search for lower electronic states, 3 runs (71 to 73 atoms): 29 to 89 s each on 16 vCPUs (AMD EPYC, Intel Xeon).", "RPBE single point on a slab in our DFT code, with a search for lower electronic states, 3 runs (71 to 73 atoms): 26 to 59 s each on 16 vCPUs (AMD EPYC, Intel Xeon).", "rev-vdW-DF2 force constants of an adsorbate by finite differences in our DFT code (73 atoms): 205 s on 16 vCPUs (AMD EPYC).", "rev-vdW-DF2 relaxation with a molecule's height held in our DFT code, with the learned potential PET-MAD choosing the steps, 2 runs (73 atoms): 61 to 173 s each on 16 vCPUs (AMD EPYC)."]}